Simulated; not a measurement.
{"guest": "Ag", "face": "PtSi(011)", "about": "Ag in place of Pt, from the face inwards. That bears on whether it gathers at the face of a growing film of PtSi, or is buried in it. The face was cut from the crystal with a = 5.66, b = 3.63, c = 5.97 Å, with Si outermost.", "method": "Plane-wave PAW DFT in VASP 6.6.1, with its usual datasets at 450 eV. rev-vdW-DF2 made the structures, from the proposals of the learned potential PET-MAD. RPBE, BEEF-vdW and r²SCAN+rVV10 are single points on those, with all lengths scaled to each one's own lattice. The face is an ideal one, in a small cell with no other defect, and energies are electronic unless they say otherwise. The slab is Pt32Si32, 11.3 Å thick with its lowest 20 atoms held, in a cell of 0.79 nm² by 24.9 Å. Its k-mesh is 3×3 for structures and 4×4 shifted for energies, which are extrapolated from a Gaussian smearing of 0.2 eV, and have a dipole correction. The slab's runs have no spin, and each state was tested for a magnet from one start in rev-vdW-DF2. As the clean slab relaxed, an atom moved by 0.34 Å from the ideal cut. Against rev-vdW-DF2's, lengths are +0.7% in RPBE, +0.5% in BEEF-vdW, -0.5% in r²SCAN+rVV10. The guest is counted from solid Ag, and the atom that it replaces from solid Pt, which needn't be in equilibrium with this compound.", "search": "One Pt atom was replaced in each of 2 of its planes. At each site, PET-MAD relaxed 32 starts up to 1.5 Å off the site, and DFT the lowest one or two that stayed within 2.4 Å of it and left the other atoms on theirs. Any structure in which whole planes of the film had slid was set aside, even if lower, since these values are for the unfaulted film. The guest may be lower between the atoms, on top of the face, or where a neighbour has filled the site, none of which is sought here, and nor is any barrier.", "known_errors": ["Our check against measurements, mostly quoted ones, had only lone atoms in pure metals, with no halogen and only two on a lattice site. It added the interstitials' zero-point energies. For the deepest H's energy against the enthalpy of solution in the bulk, in 14 cases (H), rev-vdW-DF2 was off by a mean 0.11 eV (24% of their mean size), and by 21% in the changes between them, which met our mark. The first figure is 42% in RPBE, 52% in BEEF-vdW and 23% in r²SCAN+rVV10. For the face's state against the deepest, beside the enthalpy of segregation, in 15 cases (C, S, Si and H), rev-vdW-DF2 was off by a mean 0.29 eV (23% of their mean size), and by 56% in the changes between them, which missed our mark. The first figure is 25% in RPBE, 25% in BEEF-vdW and 30% in r²SCAN+rVV10. Those on a lattice site were off by 0.70 eV (50%) and 0.75 eV (79%), against measurements that we had marked beforehand as weak.", "In random samples, the differences between a case's states and tops moved by a mean 0.01 eV (1% of their mean size) and at most 0.10 eV, in 174 cases, with two more k-points each way in rev-vdW-DF2. Lone atoms' formation energies then moved by a mean 0.01 eV (1% of their mean size) and at most 0.14 eV, in 171 cases. The Bader charges' grid wasn't tested.", "Our DFT code, a second code with its own datasets, differed on the energies between states and tops by a mean 0.02 eV (1% of their mean size) and at most 0.14 eV, in 122 cases, and in r²SCAN+rVV10 by a mean 0.02 eV (1% of their mean size) and at most 0.15 eV, in 122 cases. It didn't repeat the formation energies.", "On lattice sites, a larger slab moved those differences in rev-vdW-DF2 by a mean 0.11 eV (13% of their mean size) and at most 0.53 eV, in 18 cases, and the formation energies by a mean 0.09 eV (5% of their mean size) and at most 0.59 eV, in 20 cases.", "Between the atoms, a larger slab moved those differences in rev-vdW-DF2 by a mean 0.08 eV (4% of their mean size) and at most 0.37 eV, in 9 cases, and the formation energies by a mean 0.05 eV (4% of their mean size) and at most 0.20 eV, in 9 cases.", "With three times the starts, on the same potential, 1 of 119 states and 1 of 15 tops were new or over 0.05 eV lower."], "sites": [{"site_under_the_outermost_atoms_Å": 1.0, "the_guest_lies": "beside or over the vacancy, rather than in it", "formation_energy_eV": {"rev-vdW-DF2": 1.71, "RPBE": 1.74, "BEEF-vdW": 1.71, "r²SCAN+rVV10": 1.93, "range": "0.22 eV, 12% of their mean size", "signs": "agree"}, "energy_over_that_at_4.0_Å_eV": {"rev-vdW-DF2": -0.36, "RPBE": -0.46, "BEEF-vdW": -0.52, "r²SCAN+rVV10": -0.41, "range": "0.16 eV, 37% of their mean size", "signs": "agree"}, "in_rev-vdW-DF2": {"move_off_the_site_Å": 1.29, "height_over_the_clean_face's_outermost_atoms_Å": 0.18, "nearest_neighbours_Å": {"Si": [2.6, 2.61, 2.74, 2.99], "Pt": [2.87, 2.94]}, "bader_charge_e": 0.02, "largest_move_of_a_film_atom_Å": 0.38, "it_and_its_neighbours_Å": "Ag 0.00 0.00 0.18; Si 0.64 -2.49 -0.20; Si -2.35 -1.08 -0.15; Si -0.13 1.76 -1.92; Pt 2.13 1.30 -1.24; Pt -2.35 1.19 -1.11; Si 1.96 -1.03 -1.82"}}, {"site_under_the_outermost_atoms_Å": 4.0, "the_guest_lies": "in the site", "formation_energy_eV": {"rev-vdW-DF2": 2.07, "RPBE": 2.2, "BEEF-vdW": 2.22, "r²SCAN+rVV10": 2.34, "range": "0.27 eV, 12% of their mean size", "signs": "agree"}, "in_rev-vdW-DF2": {"move_off_the_site_Å": 0.15, "height_over_the_clean_face's_outermost_atoms_Å": -3.84, "nearest_neighbours_Å": {"Si": [2.5, 2.56, 2.58, 2.6, 2.65, 2.75], "Pt": [2.81, 2.89, 2.92, 2.94]}, "bader_charge_e": -0.17, "largest_move_of_a_film_atom_Å": 0.09, "it_and_its_neighbours_Å": "Ag 0.00 0.00 -3.84; Si 0.01 2.36 -3.03; Si 2.39 -0.42 -3.02; Si 0.93 0.68 -6.15; Si 0.96 -2.07 -5.08; Si -2.29 -0.45 -5.09; Si -0.93 -1.58 -1.79; Pt -1.28 -2.48 -4.16; Pt -2.22 1.82 -4.12; Pt 2.24 1.85 -4.17; Pt -0.83 0.79 -1.13"}}], "run_times": ["rev-vdW-DF2 single points on a crystal at several volumes in VASP, 3 runs (1 to 8 atoms): 347 to 790 s each on 16 vCPUs (AMD EPYC, Intel Xeon).", "RPBE single points on a crystal at several volumes in VASP, 3 runs (1 to 8 atoms): 21 to 208 s each on 16 vCPUs (AMD EPYC).", "BEEF-vdW single points on a crystal at several volumes in VASP, 3 runs (1 to 8 atoms): 414 to 862 s each on 16 vCPUs (AMD EPYC).", "r²SCAN+rVV10 single points on a crystal at several volumes in VASP, 3 runs (1 to 8 atoms): 118 to 845 s each on 16 vCPUs (AMD EPYC).", "a search with the learned potential PET-MAD, 3 runs (64 atoms): 46 to 73 s each on 16 vCPUs (AMD EPYC, Intel Xeon).", "rev-vdW-DF2 relaxation of a slab in VASP, with the learned potential PET-MAD choosing the steps, 4 runs (64 atoms): 682 to 879 s each on 16 vCPUs (AMD EPYC).", "rev-vdW-DF2 single point on a slab in VASP, with Bader's charges by critic2, 3 runs (64 atoms): 338 to 592 s each on 16 vCPUs (AMD EPYC).", "RPBE, BEEF-vdW and r²SCAN+rVV10 single points on a slab in VASP, 3 runs (64 atoms): 1,931 to 3,406 s each on 16 vCPUs (AMD EPYC, Intel Xeon).", "rev-vdW-DF2 test for spin in VASP, 3 runs (64 atoms): 1,245 to 10,648 s each on 16 vCPUs (AMD EPYC)."]}